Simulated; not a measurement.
{"formula": "InSnSe3", "space_group": "P-31m", "property": "orbital make-up of the electronic states", "method": {"name": "r²SCAN+rVV10, with Löwdin's projections of the states", "program": "our DFT code", "known_error": "In our tests on 61 crystals, our DFT code and VASP agreed within 0.05 eV on a centre and 1 point on a share nine times in ten, but another choice of orbitals often changes a share by 10 to 60% of itself, and typically moves a centre by 0.1 eV, or by 0.3 for an early metal's d and 0.7 for a metal's p."}, "notes": ["Our DFT code projects the states on free atoms' orbitals, made orthogonal by Löwdin's method, and our own script averages over energy, so counts and shares are approximate.", "A shell's centre is the mean energy of the middle 80% of its filled states, over all its element's atoms, and its marks are the means around their 10% and 90% points. Its count includes its share of the bonds, so a formally empty shell has one too.", "Energies are from the valence-band top, and states are counted down to −17 eV. A shell may have gaps between its marks, so its centre is a mean and needn't be a level. Weight in a distant band can pull a mark far out, and the centre too.", "The shares of the highest filled and the lowest empty state are means over any states that are degenerate with them. Those within 0.3 eV can differ, since a flatter band nearby can outweigh that state.", "The rest of the states lies in shells that aren't named, such as most elements' outer s, or in no orbital, as between the atoms.", "These states are calculated without spin–orbit coupling, which would split In 5p, Se 4p and Sn 5p."], "caution": "Some of these results are doubtful; see the notes after them.", "structure": {"cell": {"a": 6.791, "c": 6.957}, "sites": [["In", "2c", "1/3", "2/3", 0], ["Sn", "2e", 0, 0, 0.1935], ["Se", "6k", 0.3691, 0, 0.2595]], "relaxed_in": "r²SCAN+rVV10", "starting_structure": "a calculated one from the Alexandria database"}, "values": {"filled_shells": {"In 5s": {"electrons_per_atom": 1.0, "centre_eV": -5.68, "lower_mark_eV": -10.9, "upper_mark_eV": -3.4}, "In 5p": {"electrons_per_atom": 1.6, "centre_eV": null, "lower_mark_eV": null, "upper_mark_eV": -1.6}, "Sn 5s": {"electrons_per_atom": 1.3, "centre_eV": -7.74, "lower_mark_eV": -13.1, "upper_mark_eV": -4.2}, "Sn 5p": {"electrons_per_atom": 2.2, "centre_eV": null, "lower_mark_eV": null, "upper_mark_eV": -1.0}, "Se 4p": {"electrons_per_atom": 4.4, "centre_eV": -2.39, "lower_mark_eV": -5.3, "upper_mark_eV": -0.7}}, "shares_within_0.3_eV_of_the_valence_band_top_percent": {"Se 4p": 74, "Sn 5p": 16, "Sn 5s": 4, "In 5p": 2, "In 5s": 1, "the rest": 4}, "shares_within_0.3_eV_of_the_conduction_band_bottom_percent": {"Se 4p": 42, "In 5s": 22, "Sn 5s": 15, "Sn 5p": 6, "In 5p": 2, "the rest": 13}, "shares_of_the_highest_filled_state_percent": {"Se 4p": 79, "Sn 5p": 11, "Sn 5s": 5, "In 5p": 1, "the rest": 3}, "shares_of_the_lowest_empty_state_percent": {"Se 4p": 38, "In 5s": 26, "Sn 5s": 16, "Sn 5p": 6, "the rest": 14}}, "ground_state": {"method": "r²SCAN+rVV10", "program": "our DFT code", "energy_above_hull_meV_per_atom": 84, "magnetic_order": "none"}, "notes_on_the_results": {"notes": ["Part of In 5p lies far down, among the s bands, which pull its lower mark down to −13.1 eV, and can pull its centre too, which comes out at −5.56 eV, so neither is given as a value.", "Part of Sn 5p lies far down, among the s bands, which pull its lower mark down to −12.6 eV, and can pull its centre too, which comes out at −4.28 eV, so neither is given as a value.", "At the conduction-band bottom the band is so light that few k-points lie near it, so the shares within 0.3 eV of it may be off by 10 points.", "The remaining notes are on the crystal's structure and ground state.", "In r²SCAN+rVV10, a gap as narrow as this crystal's is often half the real one, or less."]}, "run_times": {"this_property": ["Our DFT code, r²SCAN+rVV10 single point with density of states (10 atoms, 5×5×5 k-mesh, 800-point k-mesh for the density of states): 21 s on 16 vCPUs (Intel Xeon)."]}}